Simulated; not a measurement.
{"formula": "CoSO4", "space_group": "Cmcm", "property": "lattice thermal conductivity", "of": {"temperature_K": 600}, "method": {"name": "the phonons' Boltzmann equation with three-phonon, four-phonon and isotope scattering but none by spins, and wave-like tunnelling between branches, on forces from r²SCAN+U", "program": "The DFT code, phono3py 4.13 and FourPhonon 1.3, with our own scripts for the force constants", "known_error": "In our test of r²SCAN near 300 K on 7 crystals with such strongly damped phonons, it was typically a factor of 1.4 from the measured value, and mostly too low. None of those was a metal or a magnet, or held hydrogen."}, "notes": ["Those differ slightly, which adds to the error of any difference between the runs, and can by itself fail a check.", "The crystal is taken as perfectly ordered, and any mixing of its elements on one kind of site, as in a solid solution, would usually lower the conductivity, and greatly if their masses differ widely.", "The conductivity is a mean over directions, for the perfect lattice as it is at 0 K, whether or not that survives to this temperature.", "The force constants were fitted to the forces in 58 randomly displaced supercells, with Born charges found by perturbation theory with PBEsol+U, on the crystal as relaxed in that, with a U of 3.32 eV on Co.", "The forces are those of the antiferromagnetic state that was calculated, at 0 K. Heat that the spins carry is left out, and so is their scattering of phonons. That scattering would lower the lattice's part, above all where the spins are disordered. In our test at 300 K, MnF₂, MnO and MnTe, and NiO and Fe₂O₃ with a U, came out at 0.7 to 1.4 times their measured conductivities, but Cr₂O₃ at 3.4 times.", "The strongest bonds set the cubic forces' share, which says little of a loosely held atom.", "The carriers' medians are weighted by the heat that each mode carries, and that of the free path needn't be the product of the other two. These medians follow whichever modes still carry the heat, so more scattering can raise them.", "Branches are counted from the lowest at each wavevector.", "The phonons' mesh has 630 wavevectors, and a listed mode's share of the heat is that of all its equivalent wavevectors together. The modes nearest Γ also stand for the longer waves that the mesh misses, so their shares, and those of the lowest frequencies, depend on the mesh. The four-phonon rates are sampled at random, so the lifetime and share of a mode that is scattered mostly that way can be far off.", "Tunnelling between branches is in the conductivity, and is left out of the shares of the heat and of the medians.", "The grains' walls are taken to scatter every phonon. The values by axis within one grain have the bulk crystal's tunnelling.", "An element's sites are numbered in the order in which the structure lists them.", "The heat capacity and the diffusivity too are the vibrations' alone.", "Wavevectors q are in the reciprocal axes of the conventional cell. After ≡ comes the shortest equivalent one.", "The remaining notes are on the crystal's structure and ground state.", "In our tests on oxides, the gap in r²SCAN with a U missed measured ones by 0.5 eV on average, and was about as often too wide as too narrow.", "r²SCAN+U can choose the wrong magnetic order, or give one to a crystal that really has none."], "caution": "Some of these results are doubtful; see the notes after them.", "values": {"conductivity_W_per_m_K": 3.3, "conductivity_by_axis_W_per_m_K": {"a": 4.0, "b": 2.9, "c": 2.9}, "isotopically_pure_conductivity_W_per_m_K": 3.3, "conductivity_in_100_nm_grains_W_per_m_K": 2.8, "conductivity_by_axis_within_one_100_nm_grain_W_per_m_K": {"a": 3.6, "b": 2.4, "c": 2.6}, "frequency_below_which_heat_is_carried_in_100_nm_grains_cm-1": {"50%": 100, "90%": 293}, "percent_of_heat_by_the_lowest_three_branches_in_100_nm_grains": 63, "lattice_thermal_diffusivity_mm2_per_s": 1.0, "isochoric_heat_capacity_MJ_per_m3_K": 3.18, "heat_carriers": {"median_free_path_nm": 6.7, "median_speed_km_per_s": 3.1, "median_lifetime_ps": 2.0, "percent_of_heat_capacity_that_carries_half_the_heat": 1.8}, "frequency_below_which_heat_is_carried_cm-1": {"50%": 89, "90%": 253}, "percent_of_heat_by_frequency_cm-1": {"0 to 200": 86, "200 to 400": 7, "400 to 600": 1, "600 to 800": 0, "800 to 1000": 0, "1000 to 1200": 5}, "percent_of_heat_by_branch": {"1": 25, "2": 19, "3": 23, "4": 5, "5": 3, "6": 3, "7 to 36": 21}, "modes_that_carry_the_most_heat": [{"branch": 3, "at": "q = (0, 1/5, 0)", "equivalent_wavevectors": 2, "frequency_cm-1": 48, "speed_km_per_s": 5.7, "lifetime_ps": 21, "percent_of_heat": 4.8}, {"branch": 1, "at": "q = (1/9, 0, 1/7)", "equivalent_wavevectors": 4, "frequency_cm-1": 33, "speed_km_per_s": 3.2, "lifetime_ps": 26, "percent_of_heat": 2.7}, {"branch": 3, "at": "q = (1/9, 1/5, 0)", "equivalent_wavevectors": 4, "frequency_cm-1": 68, "speed_km_per_s": 6.3, "lifetime_ps": 4.8, "percent_of_heat": 2.1}, {"branch": 3, "at": "q = (1/9, 0, 0)", "equivalent_wavevectors": 2, "frequency_cm-1": 53, "speed_km_per_s": 7.3, "lifetime_ps": 5.6, "percent_of_heat": 1.7}, {"branch": 2, "at": "q = (1/9, 1/5, 0)", "equivalent_wavevectors": 4, "frequency_cm-1": 41, "speed_km_per_s": 3.6, "lifetime_ps": 12, "percent_of_heat": 1.6}, {"branch": 3, "at": "q = (0, 0, 1/7)", "equivalent_wavevectors": 2, "frequency_cm-1": 38, "speed_km_per_s": 5.1, "lifetime_ps": 10, "percent_of_heat": 1.6}, {"branch": 1, "at": "q = (1/9, 1/5, 1/7)", "equivalent_wavevectors": 8, "frequency_cm-1": 42, "speed_km_per_s": 3.2, "lifetime_ps": 7.7, "percent_of_heat": 1.6}, {"branch": 1, "at": "q = (0, 1/5, 1/7)", "equivalent_wavevectors": 4, "frequency_cm-1": 36, "speed_km_per_s": 3.3, "lifetime_ps": 12, "percent_of_heat": 1.5}], "heat_capacity_weighted_anharmonic_linewidth_percent_of_frequency": 4.1, "cubic_forces_at_classical_thermal_displacements_percent_of_harmonic": 18, "four_phonon_percent_of_heat_carrying_phonons_scattering": 19, "tunnelling_percent_of_conductivity": 13}, "structure": {"cell": {"a": 5.19, "b": 7.905, "c": 6.536}, "sites": [["Co", "4a", 0, 0, 0], ["S", "4c", 0, 0.3508, 0.25], ["O", "8f", 0, 0.2503, 0.0624], ["O", "8g", 0.2348, 0.4616, 0.25]], "relaxed_in": "r²SCAN+U (U = 2.3 eV on Co)", "starting_structure": "a calculated one from the Materials Project"}, "ground_state": {"method": "r²SCAN+U", "program": "dft", "energy_above_hull_meV_per_atom": 0, "magnetic_order": "antiferromagnetic"}, "notes_on_the_results": {"notes": ["The conductivity would be 25% higher without four-phonon scattering, and 1% higher in the relaxation-time approximation.", "Our own correction for the longest sound waves, which phono3py's mesh samples poorly, gives 10% of the conductivity.", "Tunnelling isn't calculated again for the mean values without four-phonon scattering, with one isotope of each element and in grains, but is held at 0.44 W/(m K).", "By the fitted force constants, the lowest optical mode at Γ is 124 cm⁻¹, moving the atoms mostly along a, with 96% of its kinetic energy on Co; and the lowest mode of the waves that double the cell, at the zone-boundary point q = (1, 0, 0) ≡ (0, 1, 0), is 77 cm⁻¹, moving the atoms mostly along a, with 63% of its kinetic energy on Co and 27% on O (27% on O2). But a separate calculation by frozen waves gave 95 cm⁻¹ for the lowest optical mode at Γ. So at least one of the two calculations is off there, and the conductivity may be too.", "At 600 K its phonons are strongly damped. Heat then also shifts their frequencies, which is left out, and can change the value by a third or more.", "A separate calculation of its harmonic spectrum, by frozen waves, found no imaginary mode at its own wavevectors."]}, "run_times": {"this_property": ["Drawing of randomly displaced supercells: 2 s on 4 vCPUs (AMD EPYC).", "r²SCAN+U single point, 61 runs (spin-polarised): from 60 s (72 atoms, 4 k-points) to 6.5 min (120 atoms, 4 k-points) on 16 vCPUs (AMD EPYC), summing to 2.5 h.", "r²SCAN+U single point (72 atoms, 6 k-points, spin-polarised): 13 min on 16 vCPUs (AMD EPYC).", "PBEsol+U single point, 4 runs (24 atoms, spin-polarised): from 7 s (24 k-points, light settings) to 11 s (36 k-points) on 4 vCPUs (AMD EPYC), summing to 37 s.", "PBEsol+U single point (24 atoms, 144 k-points, spin-polarised): 11 s on 16 vCPUs (AMD EPYC).", "PBEsol+U search for the lowest filling of the orbitals, 2 runs (24 atoms, 12 k-points, spin-polarised, light settings): 6 to 39 s each on 4 vCPUs (AMD EPYC).", "PBEsol+U relaxation (24 atoms, 36 k-points, spin-polarised, 6 steps): 19 s on 16 vCPUs (AMD EPYC).", "PBEsol+U single point with band energies, 2 runs (24 atoms, 144 k-points, spin-polarised): 15 s (bands at 26 k-points) and 19 s (bands at 72 k-points) on 16 vCPUs (AMD EPYC).", "PBEsol+U DFPT permittivity and Born charges with their ground state (24 atoms, 60 k-points, spin-polarised): 3.9 min on 16 vCPUs (AMD EPYC).", "phono3py and FourPhonon, phonon Boltzmann transport with three-phonon scattering and randomly sampled four-phonon processes, after a fit of force constants to given forces (12 atoms, 630 three-phonon q-points): 3.6 min on 16 vCPUs (AMD EPYC).", "Together these used 46 vCPU-hours."]}}